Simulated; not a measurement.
{"formula": "Cu2Br3F", "space_group": "C2/m", "property": "altermagnetism and spin splitting", "method": {"name": "r²SCAN+U+rVV10 (U = 3 eV on Cu)", "program": "dft", "known_error": "Its classing of a given order agreed with a second analysis for all 137 antiferromagnets in our tests, so it is as sure as the calculated order and structure."}, "notes": ["In the calculated order, spins are parallel out to 6.06 Å, and opposed in all of the Cu1–Cu2 pairs at 6.24 Å and in none of the Cu1–Cu1 pairs at 6.32 Å. An element's sites are numbered as they come in the structure. The real crystal's pattern can be another.", "The remaining notes are on the crystal's structure and ground state.", "In our tests on five chlorides and bromides, the gap in r²SCAN with a U was up to 1.5 eV too narrow. We have tested no fluoride, whose gap may be several eV too narrow.", "r²SCAN+U+rVV10 can choose the wrong magnetic order, or give one to a crystal that really has none."], "values": {"is_altermagnet": false, "largest_spin_moment_within_a_sphere_μB": 0.61}, "structure": {"cell": {"a": 18.582, "b": 3.383, "c": 12.638, "beta": 136.61}, "sites": [["Cu", "4i", 0.1024, 0, 0.3491], ["Cu", "4i", 0.3724, 0, 0.1493], ["Br", "4i", 0.2095, 0, 0.8269], ["Br", "4i", 0.3507, 0, 0.7257], ["Br", "4i", 0.4273, 0, 0.5485], ["F", "4i", 0.0738, 0, 0.8658]], "relaxed_in": "r²SCAN+U+rVV10 (U = 3 eV on Cu)", "starting_structure": "a calculated one from the Alexandria database"}, "ground_state": {"method": "r²SCAN+U+rVV10", "program": "dft", "energy_above_hull_meV_per_atom": 88, "magnetic_order": "antiferromagnetic"}, "notes_on_the_results": {"notes": ["It isn't an altermagnet, since a translation takes one spin's atoms to the other's, which makes the two spins' bands the same at every k-point. None of the orders that were searched is one."]}}